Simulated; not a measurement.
{"material": "amorphous Hf₀.₆La₀.₄O₁.₈ on monolayer WSe₂", "family": "amorphous insulators on monolayer channels", "design": {"channel": "WSe2", "host": "Hf", "guest": "La", "share": 0.4, "nitrogen": 0}, "what": "one periodic stack of amorphous Hf₀.₆La₀.₄O₁.₈ and monolayer WSe₂, with two interfaces", "formula": "Hf24La16W12H8O76Se24", "method": "A stack is periodic, with one perfect trigonal prismatic sheet of 12 formula units between the two faces of a film of the insulator. The film was melted and quenched alone by the learned potential PET-MAD, with every mass set to 25 u, and four hydrogens on each face, which extra anions balance (two H₂O in an oxide). Restraints kept it within 21 Å, the anions apart, and each hydrogen on an anion near its face. That potential, with D3's dispersion, laid the sheet on the film and set the stack's height. Then r²SCAN+rVV10 relaxed its atoms for up to about eight steps at Γ, and r²SCAN at one other k-point lined up the sheet and the film's middle by the potentials at their atoms. The insulator's edges are medians over 6 cells of the glass alone, which PET-MAD quenched and r²SCAN relaxed. They are from PBE0 with 1/ε∞ of exact exchange, in one snapshot of PET-MAD's zero-point and 300 K vibrations. The sheet is cut from the 2H crystal, as r²SCAN+rVV10 relaxes that. Its edges are the free sheet's in HSE06, each moved as spin–orbit coupling moves r²SCAN's. The code is our DFT code, but for the crystal, the spin–orbit shifts and the glass's ε∞, which are VASP's.", "check_against_measurements": {"summary": "This method failed its check, against 20 barriers for holes by photoemission on MoS₂ and WS₂ of one or more layers. A change of insulator was 1.31 eV off (root mean square), where 0.5 was allowed and predicting no change gives 1.28. The values were 1.0 eV off, and the worst, one each of TiO₂ and ZnO, 2.5 eV. Three changes of channel on silica were 0.95 eV off, against 0.57. Six conduction edges by internal photoemission were from 0.4 eV too low to 1.4 eV too high. These figures are from before hydrogen was tethered to the anions in the melt. The channel's gap, which the barrier for electrons subtracts, is unchecked, as are the density, the permittivity and the bonds.", "properties": {}}, "caveats": ["The barriers rest on the dipoles of the film's faces, which the potential and the assumed amount of hydrogen set, and the standard errors leave that out. The potential feels no long-range field, and nothing keeps a film unpolarised. So a stack's barriers are for the film's middle, between faces whose own can differ by 2 eV. An insulator that is grown on a sheet may meet it quite differently, and its screening of the sheet's gap isn't included.", "A stack has a gap if r²SCAN gives it over 0.3 eV at its one k-point. The others are averaged in, and the mean is unsound if they are the majority.", "By our own rule, a cell is partly crystallised if its cations' strongest Bragg peak is over half a perfect crystal's. Glassy ones have 0.15 to 0.4 of it, and some lie between.", "The hybrid's gaps of these glasses can miss those of real films by about 2 eV either way. Silica's is 9.9 eV against a measured 8.9 (Afanas'ev and Stesmans, 2000).", "The quick quench leaves defects in some films, such as molecules of water, or silicon with under four anions."], "this_stack": {"electron_barrier_ev": 2.584, "hole_barrier_ev": 1.489, "r2scan_gap_at_one_k_point_ev": 1.963}, "mean_of_all_stacks": {"electron_barrier_ev": 2.407, "hole_barrier_ev": 1.665, "percent_with_a_gap": 100.0}, "partly_crystallised": false, "strongest_bragg_peak_of_the_cations": 0.434, "closest_pair_across_without_hydrogen": {"atoms": "Se–O", "angstrom": 3.06}, "hydrogens_on_no_anion": 0, "quench_ps": 14.7, "structure_from_learned_potential": {"lattice_angstrom": [[11.424, 0.0, 0.0], [-5.712, 9.894, 0.0], [0.0, 0.0, 24.347]], "sites_fractional": [["W", 0.1742, 0.6748, 0.0753], ["Se", 0.8402, 0.3423, 0.0072], ["Se", 0.84, 0.3409, 0.1435], ["W", 0.3401, 0.007, 0.0753], ["Se", 0.0071, 0.6739, 0.0068], ["Se", 0.0076, 0.6745, 0.1432], ["W", 0.1715, 0.1725, 0.0755], ["Se", 0.84, 0.8404, 0.0061], ["Se", 0.8399, 0.8414, 0.1416], ["W", 0.341, 0.5098, 0.0756], ["Se", 0.0076, 0.175, 0.0062], ["Se", 0.0061, 0.1743, 0.1433], ["W", 0.506, 0.8395, 0.0753], ["Se", 0.1732, 0.5079, 0.0074], ["Se", 0.1731, 0.5073, 0.1436], ["W", 0.5092, 0.341, 0.0756], ["Se", 0.1743, 0.0081, 0.0068], ["Se", 0.1728, 0.0066, 0.1434], ["W", 0.6727, 0.6731, 0.0745], ["Se", 0.341, 0.3412, 0.0097], ["Se", 0.34, 0.3408, 0.1434], ["W", 0.8414, 0.0087, 0.0744], ["Se", 0.5069, 0.6743, 0.0064], ["Se", 0.5079, 0.6745, 0.1437], ["W", 0.674, 0.1746, 0.075], ["Se", 0.3402, 0.8405, 0.007], ["Se", 0.3403, 0.8407, 0.1437], ["W", 0.8401, 0.5079, 0.0753], ["Se", 0.5075, 0.1739, 0.0073], ["Se", 0.5073, 0.1736, 0.1433], ["W", 0.0076, 0.8411, 0.0745], ["Se", 0.6736, 0.5066, 0.0064], ["Se", 0.674, 0.5084, 0.1436], ["W", 0.0064, 0.3407, 0.075], ["Se", 0.6727, 0.006, 0.0072], ["Se", 0.6741, 0.0075, 0.1429], ["La", 0.9448, 0.3832, 0.4798], ["Hf", 0.043, 0.1632, 0.79], ["O", 0.0895, 0.322, 0.8458], ["O", 0.7065, 0.2921, 0.4471], ["Hf", 0.1875, 0.804, 0.6944], ["O", 0.8932, 0.2335, 0.4048], ["Hf", 0.5617, 0.5111, 0.5367], ["Hf", 0.717, 0.7272, 0.6387], ["O", 0.4828, 0.0515, 0.4525], ["O", 0.462, 0.0306, 0.5669], ["O", 0.6771, 0.6396, 0.4754], ["O", 0.0466, 0.0334, 0.7285], ["La", 0.6798, 0.057, 0.4089], ["Hf", 0.608, 0.6124, 0.7832], ["O", 0.492, 0.3942, 0.7511], ["Hf", 0.1232, 0.0294, 0.5029], ["O", 0.3745, 0.7601, 0.5177], ["O", 0.0286, 0.2053, 0.6368], ["La", 0.9909, 0.9485, 0.3452], ["O", 0.7461, 0.417, 0.7046], ["O", 0.9313, 0.8103, 0.6409], ["O", 0.7171, 0.0046, 0.5074], ["O", 0.8605, 0.1706, 0.7908], ["O", 0.1284, 0.8615, 0.3271], ["Hf", 0.7411, 0.8426, 0.4998], ["O", 0.5099, 0.5756, 0.6448], ["La", 0.7182, 0.9784, 0.8615], ["O", 0.1815, 0.7248, 0.6212], ["O", 0.2987, 0.7267, 0.7184], ["O", 0.7493, 0.3323, 0.8121], ["O", 0.7155, 0.2604, 0.5544], ["O", 0.0129, 0.7124, 0.7383], ["La", 0.3128, 0.329, 0.8842], ["La", 0.3415, 0.004, 0.3609], ["O", 0.535, 0.1919, 0.6583], ["O", 0.8113, 0.1851, 0.9044], ["Hf", 0.706, 0.3688, 0.6224], ["O", 0.4835, 0.1581, 0.7899], ["La", 0.9806, 0.6897, 0.5775], ["Hf", 0.6705, 0.6598, 0.3897], ["Hf", 0.578, 0.3513, 0.824], ["O", 0.707, 0.5109, 0.3537], ["O", 0.6154, 0.7244, 0.5621], ["O", 0.9026, 0.7444, 0.3954], ["O", 0.802, 0.9363, 0.6287], ["Hf", 0.0481, 0.3433, 0.3509], ["O", 0.7548, 0.5655, 0.806], ["O", 0.8872, 0.7317, 0.26], ["La", 0.0353, 0.8747, 0.8128], ["O", 0.9017, 0.3669, 0.3034], ["O", 0.4665, 0.26, 0.887], ["O", 0.6196, 0.7827, 0.8084], ["O", 0.7233, 0.5634, 0.5957], ["O", 0.1927, 0.1369, 0.8242], ["O", 0.7325, 0.7848, 0.3211], ["O", 0.5676, 0.9817, 0.7838], ["O", 0.1445, 0.019, 0.4221], ["O", 0.5311, 0.3253, 0.5728], ["O", 0.4685, 0.558, 0.3923], ["O", 0.0082, 0.4516, 0.7213], ["O", 0.3248, 0.2732, 0.6453], ["Hf", 0.6071, 0.3268, 0.3852], ["O", 0.3201, 0.5769, 0.8847], ["O", 0.2566, 0.9907, 0.6626], ["O", 0.2452, 0.9283, 0.7692], ["O", 0.1827, 0.5245, 0.3191], ["O", 0.1429, 0.2156, 0.5008], ["O", 0.5451, 0.8612, 0.6692], ["O", 0.0026, 0.5192, 0.8279], ["O", 0.1418, 0.8512, 0.5124], ["O", 0.2163, 0.9016, 0.8758], ["La", 0.6721, 0.0407, 0.5968], ["O", 0.9124, 0.4751, 0.6114], ["O", 0.9276, 0.8938, 0.5174], ["Hf", 0.0451, 0.7306, 0.4373], ["Hf", 0.3682, 0.1332, 0.6056], ["La", 0.3057, 0.6435, 0.3886], ["O", 0.5295, 0.3701, 0.4684], ["Hf", 0.9053, 0.3147, 0.8486], ["Hf", 0.3903, 0.9552, 0.8277], ["La", 0.3727, 0.6742, 0.6024], ["O", 0.9225, 0.9859, 0.8347], ["O", 0.7184, 0.8549, 0.4189], ["Hf", 0.1871, 0.3001, 0.5768], ["Hf", 0.4934, 0.7997, 0.7466], ["O", 0.4256, 0.5931, 0.7505], ["La", 0.9519, 0.6069, 0.3124], ["O", 0.104, 0.2065, 0.3438], ["O", 0.9495, 0.5878, 0.4932], ["O", 0.517, 0.007, 0.8936], ["O", 0.332, 0.1157, 0.519], ["O", 0.2042, 0.3222, 0.7477], ["Hf", 0.9966, 0.0118, 0.6478], ["La", 0.2947, 0.3179, 0.4214], ["O", 0.1574, 0.4231, 0.422], ["Hf", 0.0022, 0.3766, 0.6437], ["Hf", 0.8845, 0.5217, 0.7617], ["Hf", 0.3409, 0.906, 0.5022], ["Hf", 0.5567, 0.2206, 0.505], ["Hf", 0.3691, 0.4366, 0.6927], ["O", 0.5097, 0.4867, 0.8489], ["O", 0.3612, 0.7688, 0.8202], ["La", 0.6747, 0.18, 0.733], ["O", 0.4091, 0.2338, 0.3719], ["O", 0.3663, 0.4551, 0.5438], ["O", 0.0715, 0.3853, 0.5613], ["O", 0.6115, 0.1787, 0.3466], ["O", 0.2286, 0.4615, 0.6482], ["La", 0.1952, 0.5323, 0.7834], ["La", 0.3104, 0.1516, 0.7377], ["O", 0.2551, 0.8205, 0.4256], ["O", 0.4687, 0.8774, 0.3495], ["O", 0.1453, 0.0825, 0.5888], ["O", 0.8031, 0.2316, 0.6528], ["O", 0.7164, 0.7136, 0.7182], ["O", 0.0349, 0.5795, 0.3944], ["H", 0.8892, 0.763, 0.2232], ["H", 0.808, 0.2975, 0.3094], ["H", 0.51, 0.8747, 0.3153], ["H", 0.7569, 0.7455, 0.2903], ["H", 0.2654, 0.5799, 0.9144], ["H", 0.547, 0.0918, 0.9123], ["H", 0.2222, 0.9126, 0.915], ["H", 0.3604, 0.6685, 0.8662]]}, "structure_after_r2scan": {"lattice_angstrom": [[11.424, 0.0, 0.0], [-5.712, 9.894, 0.0], [0.0, 0.0, 24.347]], "sites_fractional": [["W", 0.1521, 0.6587, 0.0818], ["Se", 0.818, 0.3261, 0.0131], ["Se", 0.818, 0.325, 0.1506], ["W", 0.3186, 0.9926, 0.0823], ["Se", 0.9847, 0.6585, 0.0134], ["Se", 0.9854, 0.6574, 0.1502], ["W", 0.1495, 0.1575, 0.0826], ["Se", 0.8179, 0.825, 0.0132], ["Se", 0.8164, 0.8259, 0.1497], ["W", 0.3183, 0.4939, 0.0823], ["Se", 0.9854, 0.1596, 0.0127], ["Se", 0.984, 0.1591, 0.151], ["W", 0.4859, 0.8259, 0.0819], ["Se", 0.1511, 0.4919, 0.0133], ["Se", 0.151, 0.492, 0.1508], ["W", 0.4867, 0.3251, 0.0823], ["Se", 0.1514, 0.9922, 0.0136], ["Se", 0.1511, 0.9918, 0.151], ["W", 0.6505, 0.6577, 0.0819], ["Se", 0.3182, 0.3251, 0.0154], ["Se", 0.3184, 0.3258, 0.1505], ["W", 0.8188, 0.9935, 0.0815], ["Se", 0.4852, 0.6593, 0.0132], ["Se", 0.485, 0.6592, 0.1509], ["W", 0.6517, 0.1586, 0.0816], ["Se", 0.319, 0.8261, 0.0134], ["Se", 0.3187, 0.8253, 0.1506], ["W", 0.8176, 0.4917, 0.082], ["Se", 0.485, 0.1584, 0.0133], ["Se", 0.4858, 0.1586, 0.151], ["W", 0.9848, 0.8253, 0.0821], ["Se", 0.6514, 0.4914, 0.013], ["Se", 0.6517, 0.4922, 0.151], ["W", 0.9845, 0.3252, 0.0817], ["Se", 0.6521, 0.9921, 0.0128], ["Se", 0.6523, 0.9927, 0.1504], ["La", 0.9427, 0.4028, 0.477], ["Hf", 0.0569, 0.1711, 0.788], ["O", 0.103, 0.3288, 0.8446], ["O", 0.7074, 0.2966, 0.4425], ["Hf", 0.2045, 0.8096, 0.6924], ["O", 0.8955, 0.2413, 0.4053], ["Hf", 0.5714, 0.5228, 0.5384], ["Hf", 0.719, 0.7437, 0.6373], ["O", 0.4874, 0.0571, 0.4511], ["O", 0.4707, 0.044, 0.5638], ["O", 0.6695, 0.6477, 0.4726], ["O", 0.0578, 0.041, 0.7271], ["La", 0.6844, 0.0608, 0.4073], ["Hf", 0.6151, 0.6148, 0.7846], ["O", 0.5027, 0.3977, 0.751], ["Hf", 0.1295, 0.0321, 0.5009], ["O", 0.3962, 0.7745, 0.5197], ["O", 0.0361, 0.2129, 0.6342], ["La", 0.9731, 0.9371, 0.3429], ["O", 0.7584, 0.4265, 0.7028], ["O", 0.9261, 0.8146, 0.6447], ["O", 0.7197, 0.0061, 0.5027], ["O", 0.8731, 0.1773, 0.7894], ["O", 0.1299, 0.8237, 0.3399], ["Hf", 0.7518, 0.8491, 0.4954], ["O", 0.5153, 0.5744, 0.6403], ["La", 0.7307, 0.9856, 0.8569], ["O", 0.1848, 0.7246, 0.62], ["O", 0.3251, 0.7391, 0.713], ["O", 0.7638, 0.342, 0.8101], ["O", 0.725, 0.2721, 0.5502], ["O", 0.0292, 0.7195, 0.7362], ["La", 0.3231, 0.3309, 0.8828], ["La", 0.3433, 0.0031, 0.3627], ["O", 0.543, 0.1988, 0.6574], ["O", 0.8285, 0.1962, 0.9046], ["Hf", 0.7143, 0.3772, 0.6206], ["O", 0.4981, 0.1617, 0.7888], ["La", 0.9852, 0.7025, 0.5764], ["Hf", 0.6721, 0.6613, 0.386], ["Hf", 0.5896, 0.3529, 0.8225], ["O", 0.6938, 0.5078, 0.3493], ["O", 0.6283, 0.7357, 0.5612], ["O", 0.8911, 0.7325, 0.3928], ["O", 0.8138, 0.9527, 0.6257], ["Hf", 0.0331, 0.3285, 0.3455], ["O", 0.7712, 0.5817, 0.8005], ["O", 0.92, 0.7654, 0.2657], ["La", 0.0503, 0.8821, 0.8113], ["O", 0.8776, 0.3475, 0.3028], ["O", 0.484, 0.2646, 0.8873], ["O", 0.623, 0.7764, 0.8171], ["O", 0.7308, 0.5736, 0.5961], ["O", 0.2072, 0.145, 0.8228], ["O", 0.7217, 0.7802, 0.3154], ["O", 0.5806, 0.978, 0.7764], ["O", 0.1274, 0.9829, 0.4219], ["O", 0.5393, 0.3335, 0.5723], ["O", 0.4681, 0.5717, 0.3895], ["O", 0.0199, 0.4601, 0.7189], ["O", 0.3304, 0.2754, 0.6447], ["Hf", 0.6022, 0.3256, 0.3815], ["O", 0.3247, 0.5716, 0.8887], ["O", 0.2683, 0.9934, 0.6596], ["O", 0.2601, 0.9333, 0.7664], ["O", 0.1436, 0.5203, 0.3088], ["O", 0.1431, 0.216, 0.4985], ["O", 0.5575, 0.861, 0.6595], ["O", 0.0158, 0.5271, 0.8269], ["O", 0.1549, 0.8609, 0.5134], ["O", 0.2323, 0.9058, 0.8728], ["La", 0.6791, 0.0475, 0.5914], ["O", 0.92, 0.4839, 0.6076], ["O", 0.934, 0.8958, 0.5188], ["Hf", 0.0552, 0.7495, 0.4322], ["Hf", 0.3753, 0.1407, 0.6026], ["La", 0.2902, 0.6426, 0.376], ["O", 0.5435, 0.386, 0.4687], ["Hf", 0.9198, 0.3221, 0.8472], ["Hf", 0.4029, 0.9508, 0.8224], ["La", 0.3764, 0.6788, 0.6018], ["O", 0.9371, 0.9931, 0.8336], ["O", 0.7487, 0.8713, 0.4133], ["Hf", 0.1894, 0.3032, 0.5736], ["Hf", 0.522, 0.7998, 0.7382], ["O", 0.4312, 0.5912, 0.7502], ["La", 0.961, 0.5985, 0.313], ["O", 0.0573, 0.1746, 0.329], ["O", 0.9505, 0.6086, 0.4912], ["O", 0.528, 0.0146, 0.8898], ["O", 0.3392, 0.1314, 0.5158], ["O", 0.2141, 0.3272, 0.7458], ["Hf", 0.0052, 0.0199, 0.6463], ["La", 0.324, 0.3536, 0.4315], ["O", 0.1673, 0.4197, 0.4087], ["Hf", 0.0102, 0.3857, 0.6399], ["Hf", 0.8996, 0.5292, 0.7594], ["Hf", 0.3499, 0.9088, 0.5014], ["Hf", 0.5624, 0.2294, 0.5026], ["Hf", 0.375, 0.4404, 0.6901], ["O", 0.5202, 0.4889, 0.849], ["O", 0.3708, 0.7657, 0.8177], ["La", 0.6882, 0.1886, 0.7304], ["O", 0.4019, 0.2336, 0.378], ["O", 0.371, 0.4543, 0.5389], ["O", 0.0804, 0.3943, 0.5582], ["O", 0.5996, 0.1755, 0.3422], ["O", 0.2355, 0.4653, 0.6468], ["La", 0.2106, 0.5433, 0.7813], ["La", 0.3256, 0.1574, 0.7349], ["O", 0.2663, 0.8173, 0.4277], ["O", 0.4734, 0.8781, 0.3478], ["O", 0.1515, 0.0842, 0.5874], ["O", 0.8111, 0.2408, 0.649], ["O", 0.6846, 0.7445, 0.7181], ["O", 0.036, 0.578, 0.3983], ["H", 0.9463, 0.7956, 0.2287], ["H", 0.7829, 0.2807, 0.3092], ["H", 0.5211, 0.879, 0.3149], ["H", 0.746, 0.743, 0.2844], ["H", 0.2514, 0.5762, 0.9067], ["H", 0.5483, 0.1018, 0.9045], ["H", 0.2477, 0.9249, 0.9114], ["H", 0.3793, 0.6609, 0.87]]}, "definitions": "The barrier for holes is the channel's valence edge less the insulator's, and that for electrons is the insulator's conduction edge less the channel's. By our own rule, the glass's valence edge passes over one filled level for every 20 anions, which in oxides usually puts it 0.2 to 0.7 eV under the highest, and with nitrogen can put it further. Its conduction edge passes over up to as many empty levels that are spread over fewer than ten atoms.", "run_times": ["r²SCAN and HSE06 on the channel in our DFT code, 2 runs (3 to 12 atoms): 24 to 45 s each on 16 vCPUs (AMD EPYC, Intel Xeon).", "melt, quench and vibrations of the glass with PET-MAD, 6 runs (98 atoms): 1,473 to 1,861 s each on 4 vCPUs (AMD EPYC).", "r²SCAN relaxation of the glass in our DFT code, 6 runs (98 atoms): 194 to 507 s each on 16 vCPUs (AMD EPYC, Intel Xeon).", "levels of the glass in our DFT code, once with HSE06 and twice with dielectric-dependent PBE0, 6 runs (98 atoms): 481 to 1,260 s each on 16 vCPUs (AMD EPYC, Intel Xeon).", "melt and quench of the film with PET-MAD, 16 runs (124 atoms): 1,356 to 2,573 s each on 4 vCPUs (AMD EPYC).", "relaxation of the sheet on the film with PET-MAD and D3, 16 runs (160 atoms): 383 to 1,130 s each on 4 vCPUs (AMD EPYC).", "r²SCAN+rVV10 relaxation of the stack in our DFT code, 16 runs (160 atoms): 116 to 248 s each on 16 vCPUs (AMD EPYC, Intel Xeon)."]}